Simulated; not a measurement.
{"formula": "BiSb3O9", "space_group": "P2_1/m", "property": "point defect", "of": {"defect": "Sn on Bi's site"}, "method": {"name": "r²SCAN supercell at one k-point, searched from several starting structures in PBEsol, relaxed in VASP, given its energies by single points in our DFT code, corrected for its size, and set against HSE06's band edges", "program": "VASP 6.6.1 for the supercells' structures, with our DFT code for their energies, our DFT code for the band edges and the permittivity, and pydefect 0.10.1 for the correction", "known_error": "Twenty donors' levels were 0.15 eV from measured ones on average, but the seven deeper than 0.1 eV were 0.4 off and the worst 1.4; formation energies were 0.5 eV off for Schottky and Frenkel pairs, nearly all in halides, and a like calculation of neutral oxygen vacancies was 0.8 eV off. All those tests but the oxygen vacancies' had VASP's energies for the supercells, and not our DFT code's. The cells weren't relaxed again in our DFT code, which would usually change the energies only slightly. A capture's relaxation and emission peak are more sensitive to that."}, "notes": ["Charges from +1 to −1 were calculated, in a supercell of 104 atoms whose images lie 11.0 Å apart. There, at one mean-value k-point, away from Γ, VASP relaxed nine defect structures with PBEsol, and then, with r²SCAN, the best at each charge that the defect held. A relaxation stops, often at its first step in the second functional, once it is predicted to gain under 4 meV more in the first or 8 meV in the second, and that gain is counted. One that runs out of steps may have up to 50 meV left. The size correction (after Kumagai and Oba) uses a static permittivity of 15 to 25 by axis."], "caution": "Some of these results are doubtful; see the notes after them.", "values": {"host_band_gap_eV": 3.68, "stable_charges": [1, 0, -1], "transition_levels": [{"charges": "+1/0", "above_valence_band_eV": 2.25, "below_conduction_band_eV": 1.43}, {"charges": "0/-1", "above_valence_band_eV": 2.29, "below_conduction_band_eV": 1.39}], "formation_energy_with_fermi_level_at_valence_band_top_eV": {"+1": -0.31, "0": 1.94, "-1": 4.23}, "formation_energy_with_fermi_level_in_mid_gap_eV": 1.53, "growth_for_these_energies": {"chemical_potentials_from_elements_at_0_K_eV": {"Sn": -3.94, "Bi": -2.89}, "in_equilibrium_with": ["solid Sb₂O₅", "solid BiSbO₄ from the Materials Project", "solid SnO₂ from the Materials Project", "solid BiSb₃O₈ from our own calculations"]}, "unpaired_electrons": {"+1": 0, "0": 1, "-1": 0}, "capture_of_a_carrier": {"charge_before": -1, "captures": "hole", "zero_phonon_line_eV": 2.29, "relaxation_energy_eV": 0.76, "mean_phonon_energy_meV": 58, "huang_rhys_factor": 13.2, "classical_barrier_to_nonradiative_capture_eV": 0.76, "emission_peak_if_radiative_eV": 1.53, "emission_width_at_300_K_eV": 0.55}}, "structure": {"cell": {"a": 5.456, "b": 7.516, "c": 8.077, "beta": 93.85}, "sites": [["Bi", "2e", 0.0461, 0.25, 0.4316], ["Sb", "2a", 0, 0, 0], ["Sb", "4f", 0.4704, 0.0052, 0.6993], ["O", "2e", 0.1052, 0.25, 0.9909], ["O", "2e", 0.3519, 0.25, 0.6628], ["O", "2e", 0.4204, 0.25, 0.3072], ["O", "4f", 0.1514, 0.5555, 0.7826], ["O", "4f", 0.272, 0.5352, 0.4717], ["O", "4f", 0.3161, 0.5615, 0.1155]], "relaxed_in": "r²SCAN", "starting_structure": "a calculated one from the Alexandria database"}, "ground_state": {"method": "r²SCAN", "program": "our DFT code", "energy_above_hull_meV_per_atom": 2, "magnetic_order": "none"}, "notes_on_the_results": {"notes": ["Aligned by the mean electrostatic potential, HSE06's valence-band top lies 0.80 eV below r²SCAN's, and its conduction-band bottom 0.25 eV above r²SCAN's, whose gap is 2.64 eV with the supercell's settings. These values leave out spin–orbit coupling, which narrows the ground state's gap by 0.05 eV. Unless it is said below, a deep level stays put while those edges move, so its depth changes by that edge's shift.", "The formation energies and levels are from single points in our DFT code with r²SCAN, at the same k-point, on the structures that VASP relaxed: the perfect cell's and the defect's at charges of +1, 0 and −1. The elements' energies are our DFT code's too, as the chemical potentials are. The structures, the spins, the orbitals that decide which states count and the relaxation that follows a capture are VASP's. So are r²SCAN's own gap and band edges above, and the energy by which the perfect crystal traps a carrier, which therefore compares only roughly with the energies here.", "At a charge of −1, it has 8 O at 2.35 to 2.59 Å, where Bi had 8 O at 2.34 to 2.53 Å. At a charge of 0, with one unpaired electron and 43% of the atoms' spin on one Sn, it has 8 O at 2.21 to 2.54 Å, where Bi had 8 O at 2.34 to 2.53 Å. At a charge of +1, it has 8 O at 2.16 to 2.38 Å, where Bi had 8 O at 2.34 to 2.53 Å.", "By these energies the crystal can't form from O₂ at 1000 K and 1 bar (−1.10 eV for O), so, of the growths that its competing phases allow, the one that needs the least of that gas is taken, whether or not it is the best. These energies put the crystal 2 meV per atom above its competing phases of other formulas, which is within the functional's error, so it is taken as level with them, which narrows the chemical potentials' range or fixes them.", "At a charge of −1 the defect can capture a hole from the valence-band top, which frees 2.29 eV. The atoms then move, by 1.8 amu^½ Å in mass-weighted distance, and give 0.76 eV to phonons, so the emission peaks at 1.53 eV. Of that relaxation, 0.28 eV is the correction for the cell's size, mostly for the ions' polarisation beyond it. The motion and its forces are only those within the cell. By the forces that set off that motion, the phonons' mean energy is 58 meV, and so the Huang–Rhys factor is 13. That makes the band 0.49 eV wide at half its height in the cold, and 0.55 eV at 300 K. The two states' parabolas cross 0.76 eV up, which is the classical barrier to capture without light. Any error in HSE06's gap passes into these energies. Stiff modes rule the phonons' mean energy, so the Huang–Rhys factor is a lower bound. The hole is taken from its band's edge, though by this method it first traps itself in this crystal, by 0.86 eV, which would lower the zero-phonon line by as much. In our tests in GaN, this method's emission peaks were 0.15 to 0.9 eV too low.", "With the Fermi level less than 0.31 eV above the valence-band top its energy is below zero, so it would form until it had pushed the Fermi level back.", "The charge 0 is stable by only 0.02 eV, which is within this method's error, so it may not be stable at all. Only the nearest neighbours are listed, so longer bonds may be left out. In such a compound of Bi, HSE06's gap may be too wide as well as too narrow, and the levels' depths err with it. The edges' error also passes into the formation energies of charged states, and of those with a shallow or localised carrier.", "The remaining notes are on the crystal's structure and ground state.", "Without spin–orbit coupling, a wide gap in r²SCAN of an oxide of Bi is typically within about 10% of the measured edge of absorption."]}, "run_times": {"this_property": ["Our DFT code, HSE06 single point with band energies (26 atoms, 36 k-points, bands at 3 k-points): 3.5 min on 16 vCPUs (AMD EPYC).", "Our DFT code, r²SCAN single point with band energies (26 atoms, 72 k-points, bands at 4 k-points): 11 s on 16 vCPUs (AMD EPYC).", "Our DFT code, r²SCAN DFPT Γ-point phonons, permittivity and Born charges with their ground state (26 atoms, 48 k-points, further k-points of its own for the field's response): 89 s on 16 vCPUs (AMD EPYC).", "pydefect, finite-size charge corrections, 9 runs: 2 to 4 s each on 4 vCPUs (AMD EPYC), summing to 27 s.", "Our DFT code, r²SCAN single point, 4 runs (104 atoms, 1 k-point): from 42 s to 2.8 min (spin-polarised) on 4 vCPUs (Intel Xeon), summing to 6.8 min.", "Its runs, timed or not, include those on the perfect crystal, and any on an element, but not those behind its hull of competing phases."]}}